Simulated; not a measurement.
{"formula": "Cs2PoF7", "space_group": "C2/c", "property": "Bader charges", "method": {"name": "r²SCAN, with Bader's analysis of the density", "program": "our DFT code", "known_error": "In our tests on over 100 crystals, our DFT code's and VASP's mean charges of an element differed by 0.01 e in the median, and by about 0.3 e at most, in perchlorates, where our DFT code's match a calculation with all the electrons."}, "notes": ["A Bader charge is not an oxidation state: in a salt it's usually smaller, and in an alloy it also counts how the atoms share the space.", "Our own script averages the atoms' charges, and gives any maximum of the density on a bond between two like atoms of a non-metal or metalloid to those atoms.", "The values leave out spin–orbit coupling.", "The remaining notes are on the crystal's structure and ground state.", "Nearly all the compounds of Po from which the hull is built are copies of like elements' compounds, so a missing competing phase is likelier than usual.", "Without spin–orbit coupling, the gap in r²SCAN of a compound of Pb, Bi or Po can be far wider than the real one, as it is in PbTe and Bi₂Te₃.", "r²SCAN can choose the wrong magnetic order, or give one to a crystal that really has none."], "caution": "The crystal's structure or ground state is in some doubt; see the notes after the results.", "structure": {"cell": {"a": 15.314, "b": 7.25, "c": 8.857, "beta": 130}, "sites": [["Cs", "8f", 0.1709, 0.0071, 0.2189], ["Po", "4e", 0, 0.5517, 0.25], ["F", "4e", 0, 0.8476, 0.25], ["F", "8f", 0.0713, 0.3718, 0.0373], ["F", "8f", 0.1057, 0.317, 0.4135], ["F", "8f", 0.1588, 0.3758, 0.8348]], "relaxed_in": "r²SCAN", "starting_structure": "a guess, made by putting other elements into another crystal's structure, with its cell estimated from like compounds, by learned potentials and a fit to DFT's volumes"}, "values": {"mean_charges_e": {"Cs": 0.94, "Po": 3.05, "F": -0.7}, "mean_basin_volumes_Å3": {"Cs": 34.9, "Po": 12.1, "F": 15.2}}, "ground_state": {"method": "r²SCAN", "program": "our DFT code", "energy_above_hull_meV_per_atom": 0, "magnetic_order": "ferromagnetic", "kind_of_order_is_decided_in_this_method": false}, "notes_on_the_results": {"notes": ["The remaining notes are on the crystal's structure and ground state.", "The crystal's relaxation moved far from the starting structure.", "The magnetic order is undecided, since a rougher run with opposed spins, which are slight within the atomic spheres, ended near or below parallel spins and wasn't followed up."]}, "run_times": {"this_property": ["Our DFT code, r²SCAN single point with Bader charges (20 atoms, 120 k-points, spin-polarised): 41 s on 16 vCPUs (Intel Xeon)."]}}